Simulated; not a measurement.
{"film": "amorphous Ga–Zn oxide (Ga:Zn = 1:1)", "defect": "an oxygen vacancy", "method": "Plane-wave PAW DFT in VASP 6.6.1, with the potentials In_d, Ga_d_GW, Zn, O and H, at 450 eV, in a periodic amorphous cell of about 72 metal atoms, made self-consistent at the one k-point (¼, ¼, ¼). Each run begins with a rough one in PBEsol, which in a charged cell gives a BRMIX warning, as it starts from neutral atoms. Every run is a single point at a structure that r²SCAN relaxed in our DFT code, in a cell that a learned potential had quenched. A defect's structure is a minimum from a search about one site. It needn't be the lowest there, nor its charge the stable one. The cell has one defect for about 100 O, and a uniform background cancels any charge. Its O are matched to the perfect film's by the least movement, which also names any vacant site, and a distance from the defect is from the nearest of that site and its H. r²SCAN and LAK are meta-GGAs, and HSE06 is a screened hybrid. A shift is a core electron's binding energy, as XPS sees it, less its element's mean in the perfect cell. An initial-state shift has no hole, and is that of the depth of r²SCAN's 1s level, for the metals too. A shift with the hole comes from the cost in total energy of taking an electron from one atom's O 1s, In 3d, Ga 2p or Zn 2p shell and out of the cell, while the valence electrons relax, without spin, and the atoms and the other core electrons are held. That cost less the 1s level's depth is set against its mean over eight O, or two atoms of that metal, drawn at random from the perfect cell, and the difference is added to the initial-state shift. A defect's cell is aligned with the perfect one on the levels of the half of the atoms that lie furthest from the defect. The atoms described are any hydroxyl's O, the nearest metal to any H on metal and, where electrons are trapped, the nearby metal or pair of metals whose spheres gain most s electrons in r²SCAN. Beside an H, those must also match the metals that hold the electrons in our DFT code. If that leaves no O or no metal, the most changed one is added, which is that within 4 Å whose 1s level the defect moves most, up or down. In, Ga and Zn count as bonded to O within 2.65, 2.35 and 2.5 Å, and to H within 2.45, 2.2 and 2.25, and H to O within 1.3.", "film's_making": "The film is modelled by 8 cubic, periodic and stoichiometric cells of 162 atoms, with no surface and no hydrogen of their own. A learned potential cooled each from a melt, at 10 K/ps from 1,900 to 700 K, at no pressure. r²SCAN relaxed the cells to zero pressure, though a cube keeps a shear stress of about 1 GPa, and aged them: it put a vacancy (neutral, and +2) or a proton at each O, or a hydride beside each metal atom, relaxed, undid that and relaxed again, and kept any form that was over 0.04 eV lower with no O–O or metal–metal bond. A wider search can still find lower ones. A sputtered or ALD film isn't made so, and its structure may differ.", "known_errors": "An initial-state shift can have the wrong sign beside a defect: in our first 450 or so defects, r²SCAN's hole added 0.4 to 1.0 eV at a hydroxyl, and took 0.3 to 1.0 eV from a metal with trapped electrons, 0.2 ± 0.1 from a hydride's metal and 0.1 ± 0.2 from an O beside a vacancy. Beside a charged defect that was alone, with no free carriers, the shifts would be roughly 0.2 eV higher for each positive charge and lower for each negative one, which can be 100% of them, and that isn't added. The few drawn atoms leave the zero of the shifts with a hole unsure by about 0.04 eV, or 8% of a shift of 0.5 eV. In five defects' cells, a cutoff of 600 eV or four k-points moved r²SCAN's shifts by at most 0.01 eV, or 2% of their mean size. Between gases, such shifts were within about 5% of those of PySCF with all electrons, though each metal had only two or three gases. No larger cell was tried, and no second code has repeated a film.", "lab_check": "Against hydroxyls' measured O 1s shifts in eight crystalline hydroxides and oxyhydroxides, r²SCAN's were 14% (0.16 eV) off on average, mostly too small, which passes our bar of 25%. LAK's and HSE06's were 12% off. In amorphous InGaZnO₄, ZnGa₂O₄ and ZnAl₂O₄, seven separations of O 1s from a metal's line, less the same in that metal's own oxide, were 92% (0.23 eV) off in r²SCAN, which misses that bar, though the sources themselves scatter by 0.1 to 0.3 eV. The shifts of metal–metal bonds in GaSe and InSe had the right sign and were 33% too small, but are too few for a test. No shift at a vacancy or a hydride was checked.", "series": "XPS shifts: oxygen vacancies in amorphous Ga–Zn oxide (Ga:Zn = 1:1)", "cell": {"name": "cell 3, site 89", "atoms_with_no_defect": "Ga36 Zn36 O90", "side_Å": 12.71, "film's_density_g/cm³": 5.17}, "charge": "+2", "metals_about_the_vacant_site_in_the_perfect_film": "GaZn2", "atoms_within_4_Å_of_the_defect_or_described_below,_by_their_numbers_in_this_cell,_xyz_in_Å": "the vacant site: 0.00 0.00 0.00; Ga 1: -1.83 -0.23 1.31; Zn 45: 1.27 -1.76 -0.98; O 131: -1.18 1.41 1.94; O 153: 1.33 -0.43 -2.34; O 134: 2.49 -1.31 0.39; Zn 60: 0.52 1.25 -2.59; Ga 5: 2.76 0.44 0.88; O 158: 1.69 0.95 2.26; O 89: -1.81 -0.73 -2.25; O 141: -2.29 -1.85 0.46; O 72: 2.55 1.60 -0.52; O 96: -3.01 0.65 0.13; Ga 23: 0.45 2.27 2.13; Zn 58: -2.45 1.08 -1.74; O 150: -1.09 -1.45 2.65; O 83: 0.16 -3.21 -1.17; O 120: -1.07 2.22 -2.60; Ga 14: -2.81 -1.90 -1.29; Zn 66: 0.64 -2.49 2.69; O 125: 0.96 3.53 0.85; Zn 68: 3.11 0.74 -2.29", "atoms": [{"line": "O 1s of atom 153", "is": "the most changed O within 4 Å", "neighbours_(and_how_many_O_each_metal_has)": "Zn at 1.89 Å (3 O), Zn at 1.91 Å (3 O), Zn at 1.95 Å (4 O), Zn at 2.13 Å (4 O)", "from_the_defect_Å": 2.73, "in_the_perfect_film": "Zn at 1.89 Å (4 O), Zn at 1.91 Å (4 O), Zn at 2.01 Å (4 O), Zn at 2.03 Å (4 O)", "moved_from_there_Å": 0.06, "initial-state_shift_in_r²SCAN_eV": 0.35, "of_which_the_change_from_the_perfect_film_eV": 0.67, "shift_with_the_hole_eV": {"r²SCAN": 0.1, "LAK": 0.08, "HSE06": 0.09}}, {"line": "Ga 2p of atom 1", "is": "the most changed metal within 4 Å", "neighbours": "O at 1.88, 1.88, 1.89 and 1.95 Å; nearest metal Zn at 3.02 Å", "from_the_defect_Å": 2.27, "in_the_perfect_film": "O at 1.83, 1.93, 1.95, 1.95 and 2.12 Å; nearest metal Zn at 3.12 Å", "moved_from_there_Å": 0.45, "initial-state_shift_in_r²SCAN_eV": 1.18, "of_which_the_change_from_the_perfect_film_eV": 1.33, "shift_with_the_hole_eV": {"r²SCAN": 1.14, "LAK": 1.14, "HSE06": 1.27}}], "other_atoms_within_4_Å": {"columns": "the atom (and its neighbours), its distance from the defect in Å, its initial-state shift in r²SCAN, and the change in that from the perfect film, in eV", "rows": ["Zn 45 (3 O, was 4 O) 2.38 0.82 1.16", "O 131 (Ga2Zn) 2.67 0.51 0.59", "O 134 (Ga2Zn) 2.84 0.67 0.43", "Zn 60 (3 O, was 4 O) 2.93 1.16 0.91", "Ga 5 (4 O) 2.93 0.05 0.25", "O 158 (Ga2Zn) 2.97 0.50 0.31", "O 89 (GaZn2, was GaZn3) 2.98 -0.22 -0.14", "O 141 (Ga2Zn) 2.98 0.36 0.57", "O 72 (Ga2Zn) 3.05 0.24 0.39", "O 96 (Ga2Zn) 3.08 0.23 0.42", "Ga 23 (4 O) 3.15 0.46 0.27", "Zn 58 (4 O) 3.19 -0.02 -0.05", "O 150 (Ga2Zn2) 3.21 0.81 0.35", "O 83 (GaZn2) 3.42 0.03 0.24", "O 120 (Zn4) 3.58 0.75 0.33", "Ga 14 (4 O) 3.63 0.28 0.06", "Zn 66 (3 O) 3.72 0.84 0.21", "O 125 (Ga3) 3.76 0.75 0.13", "Zn 68 (4 O) 3.93 0.27 0.84"]}, "initial-state_shifts_in_r²SCAN_of_the_cell's_89_O": {"mean_change_from_the_perfect_film_of_the_12_within_4_Å_eV": 0.36, "greatest_eV": {"here": 1.08, "at_the_same_sites_in_the_perfect_film": 1.06}, "number_over_+0.8_eV": {"here": 7, "at_the_same_sites_in_the_perfect_film": 5}}, "rough_addition_to_the_shifts_beside_the_defect_if_it_were_alone,_with_no_background_or_free_carriers,_as_a_point_charge_in_the_film's_calculated_static_permittivity_eV": 0.49, "mean_seconds_for_one_hole_on_16_vCPUs,_with_the_last_two_starting_from_r²SCAN's_orbitals": {"the start in PBEsol": 229, "r²SCAN": 328, "LAK": 336, "HSE06": 2346}, "run_times": ["r²SCAN ground state, with core levels and field gradients, in VASP, 2 runs (161 to 162 atoms): 385 to 715 s each on 16 vCPUs (AMD EPYC, Intel Xeon).", "single points with a core hole in r²SCAN, then LAK, then HSE06, in VASP, 2 runs (161 atoms): 3,222 to 3,259 s each on 16 vCPUs (Intel Xeon).", "LAK ground state, with core levels and field gradients, in VASP (161 atoms): 841 s on 16 vCPUs (Intel Xeon).", "HSE06 ground state, with core levels and field gradients, in VASP (161 atoms): 2,903 s on 16 vCPUs (Intel Xeon)."]}